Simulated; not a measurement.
{"fragment": "AlHCl2", "formula": "AlHCl2", "face": "θ-CuAl₂(001)", "about": "Part of a network of reactions for the thermal atomic layer deposition of CuAl2 on itself. The slab was cut from the crystal at rev-vdW-DF2's lattice (a = 6.044, c = 4.870 Å), and is 7.1 Å thick, with its lowest 55% of atoms held and Al outermost. In rev-vdW-DF2 it had the lowest surface energy of 29 endings of 9 low-index faces that aren't polar, each in its smallest cell, at chemical potentials midway between those of the film's equilibria with its two neighbouring solids. In rev-vdW-DF2's tests of this slab with Cl, CO and an adatom, a finer k-mesh than the energies' moved an energy of adsorption by up to 0.07 eV (5.8%), a wider cell (where the site was the same) by 0.02 eV (1.8%), and more held layers by 0.10 eV (8.0%), where the percentages are of those energies' mean size. The film is taken to be this form of the crystal, though it may grow in another, or be amorphous.", "method": "Plane-wave PAW DFT. rev-vdW-DF2 made the structures and vibrations, from starts that learned potentials proposed, and r²SCAN+rVV10, optB88-vdW and RPBE are single points on those structures. optB88-vdW is close kin to rev-vdW-DF2, so their agreement shows little, and RPBE has no dispersion, so it binds large fragments too weakly. A star marks what is adsorbed. Each fragment is alone in its cell on a clean face, where a film that grows is crowded and rough. Energies are electronic, with no zero-point energy unless they say so. The slab is Al64Cu24, with its lowest 48 atoms held, in a cell of 1.46 nm² by 25 Å, with a dipole correction. Its k-mesh is 3×3 for structures and 3×3 for energies, which are extrapolated from a Gaussian smearing of 0.2 eV. Each energy had a search for lower electronic states. rev-vdW-DF2's also tested for a magnet, and the other methods have spin only where it found one. Free molecules and solids were relaxed in rev-vdW-DF2 too, in cells and meshes of their own, and each method has one cutoff for them and the slab. Atoms count as bonded within 1.22 times the sum of their covalent radii plus 0.1 Å, and hollows of different stacking aren't told apart. Wavenumbers are with the slab held still, so by the reduced mass the stretch of a bond to one of its atoms is too low, by up to about half where that atom is much the lighter.", "search": "The learned potential PET-MAD relaxed 112 starts, which were made by docking it at random sites. It then tried 64 changes to the lowest. Another learned potential relaxed 144 more starts. DFT relaxed 5 of the proposed structures.", "known_errors": ["Against 9 binding energies of H, O and small molecules on Ru, Rh and Ir, derived from measurements, the mean absolute error was 0.33 eV (29% of the mean size) in rev-vdW-DF2, 0.49 (43%) in r²SCAN+rVV10, 0.33 (29%) in optB88-vdW and 0.29 (25%) in RPBE. In rev-vdW-DF2, all of them were too strong. RPBE's error is mostly that of NH₃ and two alkanes, which it binds too weakly or not at all. In rev-vdW-DF2, 7 differences between them of over 0.2 eV (0.61 on average) were 25% off, and 100% had the right sign. So rev-vdW-DF2 missed our pass mark (0.2 eV and 25%, with differences under 50% off and 85% right in sign). Trends between faces are barely tested. No measured case had a halogen, a precursor or a large ligand, or was on Mo or a compound.", "In all 26 whole reactions that were checked against tabulated enthalpies (of metal halides, carbonyls and RuO₄), all four methods put the way from the gaseous precursor to the film too far uphill, by a mean 1.6 to 1.9 eV a molecule (47% to 57% of the mean size). Their spread doesn't show this error, and how it's shared among the steps is unknown.", "A random 75 early fragments were searched again, about three times as hard and from another seed. In rev-vdW-DF2 that found a state over 0.1 eV lower (3% of a mean formation energy) in 6 of them, by at most 0.8 eV. The larger ones among them had had about 50 to 65 starts on PET-MAD, where later ones have 112."], "first_starts_that_became_something_else_on_PET-MAD": {"AlHCl* + Cl*": 6}, "adsorption_energy_eV": {"reaction": "AlHCl2(g) → AlHCl2*", "rev-vdW-DF2": -1.72, "r²SCAN+rVV10": -1.91, "optB88-vdW": -1.76, "RPBE": -1.17, "range": "0.74 eV, 45% of their mean size (0.19 eV without RPBE)", "signs": "agree"}, "formation_energy_eV": {"reaction": "Al(solid) + 2 HCl(g) → AlHCl2* + 0.5 H2(g)", "rev-vdW-DF2": -3.39, "r²SCAN+rVV10": -3.59, "optB88-vdW": -3.67, "RPBE": -2.79, "range": "0.88 eV, 26% of their mean size (0.28 eV without RPBE)", "signs": "agree"}, "desorption": {"about": "Whole, by detailed balance with an ideal gas, assuming that every collision sticks with no barrier, on 15 sites a nm². It may react sooner. The adsorbate's atoms vibrate harmonically on a rigid slab, with imaginary modes and those under 50 cm⁻¹ raised to that, which understates the entropy of what is loosely bound.", "°C": [200, 300, 400], "rev-vdW-DF2_zero_point_change_on_adsorbing_eV": 0.03, "free_energy_of_adsorption_at_10_Pa_eV": {"rev-vdW-DF2": [-0.44, -0.18, 0.07], "r²SCAN+rVV10": [-0.62, -0.37, -0.12], "optB88-vdW": [-0.48, -0.22, 0.03], "RPBE": [0.12, 0.37, 0.62]}, "log10_rate_constant_per_s": {"rev-vdW-DF2": [-0.7, 2.3, 4.4], "r²SCAN+rVV10": [-2.7, 0.6, 3.0], "optB88-vdW": [-1.2, 1.9, 4.1], "RPBE": [5.2, 7.1, 8.5], "range": [7.9, 6.5, 5.5], "range_without_RPBE": [2.0, 1.7, 1.4]}}, "in_rev-vdW-DF2": {"bonded": "Al to 2 Al; Cl to 1 Al; H to 1 Al", "bonds_to_the_slab_Å": {"Al1–Al(s)": [2.58, 2.73], "Cl3–Al(s)": [2.47], "H4–Al(s)": [1.75]}, "own_bonds_Å": {"Al1–Cl2": 2.12, "Al1–Cl3": 2.26, "Al1–H4": 1.74}, "bader_charge_e": "not given, as its basins were doubtful", "work_function_eV": {"clean": 4.06, "with_it": 4.53}, "largest_move_of_a_slab_atom_Å": 0.38, "wavenumbers_cm-1": "43 49 73 93 143 162 204 356 515 595 1200 1305", "poses_and_their_eV_above_it_on_the_structures_mesh": [["Al to 2 Al; Cl to 1 Al; H to 1 Al", 0.0], ["Al to 3 Al; Cl to 1 Al; H to 1 Al", 0.02], ["Al to 4 Al and 1 Cu; Cl to 1 Al; H to 1 Al", 0.05], ["Al to 3 Al; Cl to 1 Al; H to 1 Al", 0.07]], "structure_Å": "Al1 0.00 0.00 2.22; Cl2 0.57 1.05 3.97; Cl3 -1.55 -1.60 2.60; H4 1.31 -1.10 1.86; Al(s) 1.33 -1.11 0.11; Al(s) -0.75 1.01 -0.04; Al(s) -1.92 -2.01 0.19"}, "run_times": ["a search for a fragment's poses with the learned potential PET-MAD (92 atoms): 512 s on 16 vCPUs (AMD EPYC).", "relaxations with a learned potential, and not DFT (92 atoms): 8 s on one shared H100.", "rev-vdW-DF2 relaxation of a slab, 6 runs (88 to 92 atoms): 45 to 150 s each on 16 vCPUs (AMD EPYC).", "rev-vdW-DF2 single point on a slab, with a search for lower electronic states, 4 runs (88 to 92 atoms): 29 to 328 s each on 16 vCPUs (AMD EPYC).", "r²SCAN+rVV10 single point on a slab, with a search for lower electronic states, 2 runs (88 to 92 atoms): 112 to 243 s each on 16 vCPUs (AMD EPYC).", "optB88-vdW single point on a slab, with a search for lower electronic states, 2 runs (88 to 92 atoms): 32 to 70 s each on 16 vCPUs (AMD EPYC).", "RPBE single point on a slab, with a search for lower electronic states, 2 runs (88 to 92 atoms): 34 s each on 16 vCPUs (AMD EPYC).", "rev-vdW-DF2 force constants of an adsorbate by finite differences in the DFT code (92 atoms): 626 s on 16 vCPUs (AMD EPYC)."]}